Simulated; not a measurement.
{"subject": "In₂O₃ with S on 4.17% of the O sites (1.9×10²¹ cm⁻³)", "series": ["Dopants on 4.17% of the O sites of In₂O₃ (1.9×10²¹ cm⁻³)", "S on O in In₂O₃"], "host": {"name": "In₂O₃", "space_group": "Ia-3", "conventional_vectors_ang": {"a": [0.0, 0.0, -10.157], "b": [0.0, 10.157, 0.0], "c": [10.157, 0.0, 0.0]}, "about": "Its lattice was relaxed beforehand in our DFT code, with r²SCAN.", "conduction_edge_at": "Γ", "valence_edge_at": "0.19 of the way from Γ to H"}, "cell": {"about": "One neutral dopant in a periodic cell with the undoped lattice, so the dopants form an ordered array, all of them substitutional, with no pairs, clusters or compensating defects. It doesn't show whether so much can be dissolved, or how much of it would be active in a real sample. In particular, one neutral dopant can't form a negative DX centre by taking another's electron.", "formula": "In16O23S", "nearest_dopants_apart_ang": 8.8, "vectors_ang": [[-5.078, 5.078, 5.078], [5.078, -5.078, 5.078], [5.078, 5.078, -5.078]]}, "structure": {"method": "r²SCAN in VASP 6.6.1 (our patched build), on a k-mesh of 3×3×3, through Γ, with our own optimiser. PBEsol first relaxed 6 starts with no symmetry in a cell of 80 atoms: the dopant on its site, with its neighbours moved out or in, with a bond broken in either of two ways, and shaken. r²SCAN then relaxed the lowest few there, each with the symmetry that it nearly had, and the best once more with no symmetry and a bond stretched. The lowest, and up to three others that might be lower at this concentration, were then relaxed in this cell. A form with less symmetry is taken only if it's lower by about 0.03 eV. In r²SCAN, a dopant whose valence differs from the replaced atom's began with a moment, and unless one is given lost it, or was lower without it. A hybrid's own relaxation, which wasn't run, might trap a carrier that this leaves free.", "site": "O site, beside 4 In", "point_group": "1", "keeps_the_site's_symmetry": true, "dopant's_move_ang": 0.21, "bonds_ang": ["In 2.347", "In 2.417", "In 2.430", "In 2.493"], "the_replaced_atom's_bonds_ang": ["In 2.135", "In 2.183", "In 2.205", "In 2.228"], "atoms_near_the_dopant_ang": ["S 0.000 0.000 0.000", "In -0.971 1.078 1.844", "In -0.883 -1.729 -1.440", "In 1.832 0.693 -1.439", "In 1.386 -1.616 1.297", "O -1.876 2.135 0.107", "O 0.492 -0.617 -2.797", "O 0.559 -0.245 2.909", "O 2.919 -0.613 0.146", "O 0.553 -2.957 -0.325", "O 0.593 2.179 -2.306", "O -2.309 -0.280 -2.306", "O -2.227 -0.610 2.430", "O -2.206 -2.570 0.124", "O 0.474 2.566 2.443", "O 2.835 2.169 -0.336", "In -0.859 0.937 -3.489", "In -0.847 3.474 -1.276", "In -3.366 1.272 -1.267", "O 0.139 -3.021 2.456", "In 1.993 3.469 1.232"]}, "lattice_strain": {"method": "r²SCAN in VASP 6.6.1 (our patched build): the doped cell's stress, less the undoped cell's and corrected for the plane waves' cutoff and the forces left on its atoms, over the host's stiffness. This is the strain that would free the cell, to first order, averaged over the dopant's orientations. It includes the free carriers' own effect. The bands below are at the undoped lattice, and the gap's further change is the undoped host's under this strain, in r²SCAN.", "known_error": "Against measured lattices, for 17 dopants in Si, Ge, diamond, GaAs, GaSb and two oxides, the median error in the strain over the dopants' density was 0.25 Å³, or 9%, with every sign right, which passed our check. In those oxides, Nb's in SrTiO₃ was 1% too large, and Sn's in In₂O₃ 37% too small. It has no layered host.", "mean_linear_strain_percent": 0.903, "linear_strain_over_the_dopants'_density_ang3": 4.73, "gap's_further_change_eV": -0.154}, "bands": {"method": "Each method is a self-consistent run in VASP 6.6.1 (our patched build) on the structure above, with a Gaussian smearing of 0.08 eV and no spin–orbit coupling. Our own script unfolds its orbitals by projecting them on the host's Bloch states. A doped cell's band edge is where most of the weight of the host's edge state has gone, so the dopant's own states may lie in the gap beyond it. Where the dopant splits degenerate states, an edge or valley is the mean of those that fold onto one k-point of the cell. Changes are from the same cell with no dopant, and an edge's own shift is against the mean potential at the cores of the host's atoms beyond the dopant's neighbours. A share on an atom is that of the weight within all the atoms' spheres. Carriers count as free where over half of their orbital (or 35%, if that gives a whole number of them) lies on the host's few states nearest the edge, or nearly all on its nearest dozen, and the edge itself holds some. Two filled orbitals that share one such state evenly count as one. The plane waves reach 430 eV, with the PAW files In_d_GW, O_GW and S_GW. Levels are from the doped cell's valence edge, and their ranges are over the k-points that were run. The dopant's own are the states with over a quarter of their weight on it, within the energies that were looked at.", "known_error": "For 11 isovalent dopants in tetrahedral hosts and In₂O₃, HSE06's change of gap, with the lattice free, always had the measured sign, and a median error of 0.02 eV, or 18% (15 to 34% in the meta-GGAs). It missed our check on the differences between one host's dopants. In our tests on F in ZnO and Al in Si, a cutoff of 620 eV with finer grids moved the meta-GGAs' change of gap, Fermi level and mass by at most 1%. For Al in 54 atoms of Si, a finer k-mesh moved HSE06's by 3%, 1% and under 1%. The array's shape matters. For 147 dopants in two shapes of cell, scaled to one concentration, r²SCAN's change of gap differed by a median of 0.012 eV (28% of it), and for one in ten by over 0.04 eV, or more than its own size. ", "HSE06, a screened hybrid": {"k_mesh": "2×2×2, shifted off Γ", "spin": "It was run without spin.", "outcome": "It gives no free carriers.", "undoped_gap_eV": 2.587, "conduction_edge": {"shift_eV": 0.17, "weight_kept_percent": 95, "on_the_dopant_percent": 2.7}, "valence_edge": {"weight_kept_percent": 94, "on_the_dopant_percent": 4.4, "split_between": [{"weight_percent": 16}, {"shift_eV": -0.022, "weight_percent": 64}, {"shift_eV": 0.535, "weight_percent": 9}]}, "gap_between_the_cell's_filled_and_empty_bands_at_the_k_points_run_eV": 2.222, "conduction_band_at_the_level_that_one_electron_for_each_dopant_would_reach": {"slope_over_the_undoped_band's": 0.99, "with_only_the_seven_nearest_put_down_to_the_array": 0.99, "with_the_array's_own_slowing": 0.98, "weight_kept_percent": 95, "on_the_dopant_percent": 2.8, "mostly_in_its_shell": "p", "on_the_replaced_atom_when_undoped_percent": 2.0}, "impurity_bands_in_the_gap": [{"range_at_its_few_k_points_eV": [0.01, 0.52], "on_the_dopant_percent": 25, "on_its_neighbours_percent": 8, "can_hold_electrons": 6}], "dopant's_own_levels": [{"shell": "p", "lies": "in the gap", "mean_eV": 0.48, "range_eV": [0.46, 0.5], "filled_percent": 100, "on_the_dopant_percent": 30}], "energies_looked_at_eV": [-1.1, 6.2], "notes": ["The cell's own gap is narrower than that between these edges, since other states lie between them.", "Its k-mesh is too coarse to give a wide band's mean level or filling, and may part one such band into several entries."]}, "r²SCAN, a meta-GGA": {"k_mesh": "5×5×5, through Γ", "spin": "It was run without spin.", "outcome": "It gives no free carriers.", "undoped_gap_eV": 1.647, "conduction_edge": {"shift_eV": 0.179, "weight_kept_percent": 95, "on_the_dopant_percent": 2.5}, "valence_edge": {"weight_kept_percent": 94, "on_the_dopant_percent": 8.8, "split_between": [{"shift_eV": -0.148, "weight_percent": 14}, {"shift_eV": -0.01, "weight_percent": 68}, {"shift_eV": 0.41, "weight_percent": 10}]}, "gap_between_the_cell's_filled_and_empty_bands_at_the_k_points_run_eV": 1.373, "conduction_band_at_the_level_that_one_electron_for_each_dopant_would_reach": {"slope_over_the_undoped_band's": 0.99, "with_only_the_seven_nearest_put_down_to_the_array": 0.99, "with_the_array's_own_slowing": 0.98, "weight_kept_percent": 95, "on_the_dopant_percent": 2.7, "mostly_in_its_shell": "p", "on_the_replaced_atom_when_undoped_percent": 1.9}, "impurity_bands_in_the_gap": [{"mean_eV": 0.27, "range_eV": [0.12, 0.44], "filled_percent": 100, "on_the_dopant_percent": 23, "on_its_neighbours_percent": 8, "can_hold_electrons": 4}], "energies_looked_at_eV": [-0.7, 5.3], "notes": ["The cell's own gap is narrower than that between these edges, since other states lie between them."]}, "TASK, a meta-GGA made for band gaps": {"k_mesh": "5×5×5, through Γ", "spin": "It was run without spin.", "outcome": "It gives no free carriers.", "undoped_gap_eV": 2.665, "conduction_edge": {"shift_eV": 0.168, "weight_kept_percent": 95, "on_the_dopant_percent": 2.5}, "valence_edge": {"weight_kept_percent": 94, "on_the_dopant_percent": 11.0, "split_between": [{"shift_eV": -0.152, "weight_percent": 14}, {"shift_eV": -0.007, "weight_percent": 69}, {"shift_eV": 0.441, "weight_percent": 10}]}, "gap_between_the_cell's_filled_and_empty_bands_at_the_k_points_run_eV": 2.348, "conduction_band_at_the_level_that_one_electron_for_each_dopant_would_reach": {"slope_over_the_undoped_band's": 0.99, "with_only_the_seven_nearest_put_down_to_the_array": 0.99, "with_the_array's_own_slowing": 0.98, "weight_kept_percent": 95, "on_the_dopant_percent": 2.6, "mostly_in_its_shell": "p", "on_the_replaced_atom_when_undoped_percent": 1.9}, "impurity_bands_in_the_gap": [{"mean_eV": 0.29, "range_eV": [0.14, 0.47], "filled_percent": 100, "on_the_dopant_percent": 24, "on_its_neighbours_percent": 7, "can_hold_electrons": 4}], "energies_looked_at_eV": [-0.7, 6.3], "notes": ["The cell's own gap is narrower than that between these edges, since other states lie between them."]}, "LAK, a meta-GGA made for gaps and bonding": {"k_mesh": "5×5×5, through Γ", "spin": "It was run without spin.", "outcome": "It gives no free carriers.", "undoped_gap_eV": 1.915, "conduction_edge": {"shift_eV": 0.19, "weight_kept_percent": 95, "on_the_dopant_percent": 2.4}, "valence_edge": {"weight_kept_percent": 94, "on_the_dopant_percent": 10.0, "split_between": [{"shift_eV": -0.148, "weight_percent": 14}, {"shift_eV": -0.013, "weight_percent": 68}, {"shift_eV": 0.385, "weight_percent": 10}]}, "gap_between_the_cell's_filled_and_empty_bands_at_the_k_points_run_eV": 1.677, "conduction_band_at_the_level_that_one_electron_for_each_dopant_would_reach": {"slope_over_the_undoped_band's": 0.99, "with_only_the_seven_nearest_put_down_to_the_array": 0.99, "with_the_array's_own_slowing": 0.98, "weight_kept_percent": 95, "on_the_dopant_percent": 2.5, "mostly_in_its_shell": "p", "on_the_replaced_atom_when_undoped_percent": 1.9}, "impurity_bands_in_the_gap": [{"mean_eV": 0.25, "range_eV": [0.1, 0.42], "filled_percent": 100, "on_the_dopant_percent": 23, "on_its_neighbours_percent": 7, "can_hold_electrons": 4}], "energies_looked_at_eV": [-0.8, 5.6], "notes": ["The cell's own gap is narrower than that between these edges, since other states lie between them."]}}, "run_times": ["PBEsol relaxation of a doped cell in VASP, 6 runs (80 atoms): 331 to 527 s each on 8 vCPUs (AMD EPYC).", "r²SCAN relaxation of a doped cell in VASP, 2 runs (80 atoms): 4,344 to 5,610 s each on 32 vCPUs (AMD EPYC).", "r²SCAN relaxation of a doped cell in VASP (40 atoms): 2,169 s on 16 vCPUs (AMD EPYC).", "r²SCAN stress of the doped cell in VASP (40 atoms): 2,312 s on 32 vCPUs (AMD EPYC).", "r²SCAN stress of the undoped cell in VASP (40 atoms): 1,062 s on 16 vCPUs (AMD EPYC).", "r²SCAN bands of the doped cell in VASP (40 atoms): 1,752 s on 32 vCPUs (Intel Xeon).", "r²SCAN bands of the undoped cell in VASP (40 atoms): 1,130 s on 16 vCPUs (AMD EPYC).", "TASK bands of the doped cell in VASP (40 atoms): 2,620 s on 32 vCPUs (AMD EPYC).", "TASK bands of the undoped cell in VASP (40 atoms): 788 s on 16 vCPUs (AMD EPYC).", "LAK bands of the doped cell in VASP (40 atoms): 1,360 s on 32 vCPUs (Intel Xeon).", "LAK bands of the undoped cell in VASP (40 atoms): 787 s on 16 vCPUs (AMD EPYC).", "HSE06 bands of the doped cell in VASP (40 atoms): 2,071 s on 32 vCPUs (AMD EPYC).", "HSE06 bands of the undoped cell in VASP (40 atoms): 1,181 s on 32 vCPUs (AMD EPYC)."]}